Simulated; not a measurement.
{"series": "cyclo[C(CC)CCHCHCHCH]*, on the clean faces of conductors", "what_changes": "the face", "about": "These values are gathered from the members' own records, and the series may have further members that aren't given here. A pair of members is compared in the methods that have both. The methods disagree on it if two put it in opposite orders, each by more than any stated margin, and it's otherwise too close to tell if one is within that margin. Signs are counted likewise. A percentage is null where the mean size is within the margin. Agreement between methods doesn't show that they're right.", "quantities": [{"quantity": "the energy of 8 CH4(g) → cyclo[C(CC)CCHCHCHCH]* + 14 H2(g), in eV", "methods_and_checks": ["Plane-wave PAW DFT. rev-vdW-DF2 made the structures and vibrations, from starts that learned potentials proposed, and r²SCAN+rVV10, optB88-vdW and RPBE are single points on those structures. optB88-vdW is close kin to rev-vdW-DF2, so their agreement shows little, and RPBE has no dispersion, so it binds large fragments too weakly. A star marks what is adsorbed. Each fragment is alone in its cell on a clean face, where a film that grows is crowded and rough. Energies are electronic, with no zero-point energy unless they say so. Against 9 binding energies of H, O and small molecules on Ru, Rh and Ir, derived from measurements, the mean absolute error was 0.33 eV (29% of the mean size) in rev-vdW-DF2, 0.49 (43%) in r²SCAN+rVV10, 0.33 (29%) in optB88-vdW and 0.29 (25%) in RPBE. In rev-vdW-DF2, all of them were too strong. RPBE's error is mostly that of NH₃ and two alkanes, which it binds too weakly or not at all. In rev-vdW-DF2, 7 differences between them of over 0.2 eV (0.61 on average) were 25% off, and 100% had the right sign. So rev-vdW-DF2 missed our pass mark (0.2 eV and 25%, with differences under 50% off and 85% right in sign). Trends between faces are barely tested. No measured case had a halogen, a precursor or a large ligand, or was on Mo or a compound."], "members": [{"member": "Mo(111)", "rev-vdW-DF2": 7.02, "r²SCAN+rVV10": 7.97, "optB88-vdW": 7.17, "RPBE": 9.67}, {"member": "Ru(10-15)", "rev-vdW-DF2": 7.03, "r²SCAN+rVV10": 7.91, "optB88-vdW": 7.3, "RPBE": 10.12}], "agreement": {"margin": 0.05, "all methods but RPBE": {"on_each_member's_sign": {"agree": 2, "disagree": 0}, "on_each_pair's_order": {"agree": 0, "disagree": 1}}, "all methods": {"on_each_member's_sign": {"agree": 2, "disagree": 0}, "on_each_pair's_order": {"agree": 0, "disagree": 1}}, "r²SCAN+rVV10 against rev-vdW-DF2": {"on_each_member's_sign": {"agree": 2, "disagree": 0}, "on_each_pair's_order": {"agree": 0, "disagree": 0, "too_close_to_tell": 1}, "mean_difference": 0.915, "mean_absolute_difference_as_percent_of_the_mean_size": 13.0, "mean_absolute_difference_in_changes_between_members_as_percent_of_their_mean_size": null}, "optB88-vdW against rev-vdW-DF2": {"on_each_member's_sign": {"agree": 2, "disagree": 0}, "on_each_pair's_order": {"agree": 0, "disagree": 0, "too_close_to_tell": 1}, "mean_difference": 0.21, "mean_absolute_difference_as_percent_of_the_mean_size": 3.0, "mean_absolute_difference_in_changes_between_members_as_percent_of_their_mean_size": null}, "RPBE against rev-vdW-DF2": {"on_each_member's_sign": {"agree": 2, "disagree": 0}, "on_each_pair's_order": {"agree": 0, "disagree": 0, "too_close_to_tell": 1}, "mean_difference": 2.87, "mean_absolute_difference_as_percent_of_the_mean_size": 40.9, "mean_absolute_difference_in_changes_between_members_as_percent_of_their_mean_size": null}}}]}